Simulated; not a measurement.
{"formula": "C5H11F4N2P", "space_group": "P-1", "property": "relaxed structure and formation energy", "method": {"name": "r²SCAN+rVV10", "program": "dft", "known_error": "On molecular and organic crystals with hydrogen in our tests, none with a Hubbard U, it put 14 formation energies 0.1 eV per atom below their measured enthalpies, and made volumes 5% too small, on average. Its competing phases and elements may have used any of our builds. Put on one zero, their energies agreed within 0.13 meV per atom in nine of ten, but about one magnetic run in fifty ended in another state."}, "notes": ["The hull is built from a list of measured and predicted phases of these elements, in the same method. Most of those were relaxed by a learned potential and then loosely by DFT, which in a few left the potential's cell as it was.", "The formation energy leaves out zero-point energy, which matters with so much hydrogen.", "The cohesive energy is relative to free atoms, and not to free molecules.", "An organic compound can lie far above the hull and still keep, since its bonds change only over high barriers.", "The groups are judged by their atoms' distances, and leave out bonds to metals.", "A label such as C1 counts that element's sites, in the structure's order.", "The formation energy is relative to graphite, H₂ molecules, black P (measured enthalpies usually start from red P or else from white P, which lies higher), N₂ molecules and F₂ molecules.", "Our list of phases has no other structure of this formula, so none was compared.", "In a crystal of molecules, the gap in r²SCAN+rVV10 was typically 35 to 45% narrower than by G₀W₀ in our tests."], "values": {"formation_energy_eV_per_atom": -0.696, "energy_above_hull_meV_per_atom": 162, "cohesive_energy_eV_per_atom": 4.21, "band_gap_eV": 3.97, "gap_is_direct": true, "least_direct_gap_eV": 3.97, "density_g_per_cm3": 1.82, "volume_Å3_per_atom": 8.19, "magnetic_order": "none", "covalent_groups_of_non_metals_per_formula_unit": {"C5H11F4N2P": 1}, "dimensions_of_bonding": 0, "is_polar": false, "nearest_neighbours_Å": {"C–H": 1.08, "C–N": 1.33, "H–P": 1.39, "P–F": 1.64}, "neighbours": {"C1": "2 N at 1.33 Å (111° apart) and 1 P at 1.90 Å", "C2 and C5": "2 H at 1.09 Å (109° apart), 1 N at 1.47 Å and 1 C at 1.53 Å (N–C–C 103°)", "C3 and C4": "3 H at 1.08 to 1.09 Å and 1 N at 1.45 Å", "H1, H2, H3, H4, H5, H6, H7, H8, H9 and H10": "1 C at 1.08 to 1.09 Å", "H11": "1 P at 1.39 Å", "P": "1 H at 1.39 Å, 4 F (1 at 1.64 and 3 at 1.65 Å) and 1 C at 1.90 Å", "N1 and N2": "3 C at 1.33 to 1.47 Å", "F1, F2, F3 and F4": "1 P at 1.64 to 1.65 Å"}, "lowest_mixture_of_other_formulas": [{"formula": "CH4", "space_group": "I-43m", "share_of_atoms": 0.326, "formation_energy_eV_per_atom": -0.258, "structure_is_from": "the Materials Project"}, {"formula": "PNH3F5", "space_group": "P2_1/c", "share_of_atoms": 0.29, "formation_energy_eV_per_atom": -1.989, "structure_is_from": "the Materials Project"}, {"formula": "NH4F", "space_group": "P-43m", "share_of_atoms": 0.174, "formation_energy_eV_per_atom": -0.962, "structure_is_from": "our own calculations"}, {"formula": "C", "share_of_atoms": 0.152}, {"formula": "PN2H", "space_group": "P2_12_12_1", "share_of_atoms": 0.058, "formation_energy_eV_per_atom": -0.521, "structure_is_from": "the Materials Project"}], "energy_above_that_mixture_meV_per_atom": 162}, "measured": ["Measured at 173 K: a = 7.375 Å, b = 7.560 Å, c = 8.685 Å, α = 74.69°, β = 76.04° and γ = 62.60° (Chemical Science, 2013; COD 1514812). The relaxed volume is 8.2% smaller. In the measured cell, the relaxed fractional coordinates put every atom but H within 0.19 Å of its measured place, and every H within 0.38 Å. A measured place of H is often rough, above all where it was found with X-rays, which hardly see H and put it too near the atom that it is bonded to.", "Measured: volume 8.93 Å³/atom (173 K, diffraction)."], "structure": {"cell": {"a": 7.147, "b": 7.329, "c": 8.393, "alpha": 75.88, "beta": 77.75, "gamma": 62.92}, "sites": [["C", "2i", 0.0632, 0.4501, 0.2526], ["C", "2i", 0.1027, 0.2019, 0.722], ["C", "2i", 0.2283, 0.659, 0.612], ["C", "2i", 0.2633, 0.6695, 0.1307], ["C", "2i", 0.2537, 0.3025, 0.6441], ["H", "2i", 0.0629, 0.1421, 0.6332], ["H", "2i", 0.1158, 0.8201, 0.607], ["H", "2i", 0.161, 0.0775, 0.8262], ["H", "2i", 0.2264, 0.7573, 0.0074], ["H", "2i", 0.2863, 0.7654, 0.1989], ["H", "2i", 0.3158, 0.6365, 0.4894], ["H", "2i", 0.3111, 0.2864, 0.5148], ["H", "2i", 0.3395, 0.6204, 0.6996], ["H", "2i", 0.4061, 0.5281, 0.1208], ["H", "2i", 0.3898, 0.2433, 0.7123], ["H", "2i", 0.4069, 0.0154, 0.1199], ["P", "2i", 0.262, 0.1984, 0.1774], ["N", "2i", 0.0875, 0.6248, 0.2186], ["N", "2i", 0.123, 0.5224, 0.6589], ["F", "2i", 0.0655, 0.1818, 0.1191], ["F", "2i", 0.2264, 0.0656, 0.3621], ["F", "2i", 0.2929, 0.3375, -0.0039], ["F", "2i", 0.454, 0.2193, 0.2409]], "relaxed_in": "r²SCAN+rVV10", "before_relaxation": {"source": "a measured one from the Crystallography Open Database", "space_group": "P-1", "cell": {"a": 7.375, "b": 7.56, "c": 8.685, "alpha": 74.69, "beta": 76.04, "gamma": 62.6}, "sites": [["C", "2i", 0.0584, 0.4513, 0.2481], ["C", "2i", 0.1194, 0.2109, 0.7259], ["C", "2i", 0.2157, 0.6724, 0.6138], ["C", "2i", 0.2385, 0.6805, 0.1236], ["C", "2i", 0.2578, 0.318, 0.6471], ["H", "2i", 0.092, 0.157, 0.653], ["H", "2i", 0.123, 0.813, 0.601], ["H", "2i", 0.174, 0.103, 0.814], ["H", "2i", 0.202, 0.771, 0.03], ["H", "2i", 0.247, 0.777, 0.175], ["H", "2i", 0.287, 0.656, 0.508], ["H", "2i", 0.301, 0.307, 0.54], ["H", "2i", 0.309, 0.647, 0.675], ["H", "2i", 0.354, 0.573, 0.121], ["H", "2i", 0.369, 0.265, 0.7], ["H", "2i", 0.414, 0.037, 0.132], ["P", "2i", 0.2674, 0.2074, 0.181], ["N", "2i", 0.0727, 0.6266, 0.2149], ["N", "2i", 0.1234, 0.5291, 0.6667], ["F", "2i", 0.0897, 0.1752, 0.1255], ["F", "2i", 0.23, 0.0831, 0.3621], ["F", "2i", 0.2986, 0.3382, 0.003], ["F", "2i", 0.438, 0.2466, 0.2405]]}}, "notes_on_the_results": {"notes": ["DFT reaches this structure both by itself and after a learned potential has taken the relaxation's first steps. No distortion of lower symmetry was looked for, except any that an order of spins or orbitals brings, so the crystal may be unstable against one.", "Its volume ends 8% smaller than in the measured structure from which it began. The calculation leaves out thermal and zero-point expansion.", "The strongest bonds, judged by their lengths, form separate C₅H₁₁PN₂F₄ groups, and the shortest contact between those is H–H at 2.16 Å. Between atoms other than H it is N–F at 3.03 Å.", "The NH₄F in the mixture lies 11 meV per atom below a measured form, which is in space group P6_3mc (COD 2107259).", "The relaxed crystal is itself among the listed phases, and the Materials Project or the COD lists a sample in its space group.", "No moments survive from a start with parallel spins.", "The band gap is direct, at the zone-boundary point k = (0.5, 0, 0). Here k is in the reciprocal axes of the conventional cell."]}, "run_times": {"relaxation_and_ground_state": ["The learned potential PET-MAD, first guess at the structure, which DFT may not use (46 atoms): 30 s on 4 vCPUs (AMD EPYC).", "r²SCAN+rVV10 single point, 2 runs (46 atoms, 3×3×3 k-mesh, spin-polarised): 9 to 10 s each on 16 vCPUs (AMD EPYC).", "r²SCAN+rVV10 relaxation, 3 runs (46 atoms): from 20 s (120 k-points, 2 steps) to 29 s (3×3×3 k-mesh, 13 steps) on 16 vCPUs (AMD EPYC), summing to 71 s.", "r²SCAN+rVV10 single point with band energies, 3 runs (46 atoms, 36 k-points): from 11 s (bands at 30 k-points) to 22 s (bands at 130 k-points) on 16 vCPUs (AMD EPYC), summing to 45 s.", "Together these used 38 vCPU-minutes."]}}